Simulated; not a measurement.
{"formula": "LiEu3SiO4Cl3", "space_group": "Pmna", "property": "refractive index and optical absorption", "method": {"name": "r²SCAN by independent particles, moved to HSE06's gap, without excitons, local fields, phonons or spin–orbit coupling", "program": "dft", "known_error": "We have no test on magnets, and in our tests on 54 other crystals with direct gaps over 1.2 eV, it missed the refractive index measured below the gap by 3% on average."}, "notes": ["The onsets share the error of HSE06's gap. In our tests on three rock-salt chalcogenides of divalent europium, HSE06's gap was 1 to 1.5 eV narrower than the measured one, and we have no test on its other compounds.", "The remaining notes are on the crystal's structure and ground state.", "r²SCAN can make the volume of a compound of divalent Eu 5% too small.", "r²SCAN puts europium's filled 4f states too high, so the real gap may be much wider than r²SCAN's.", "r²SCAN can choose the wrong magnetic order, or give one to a crystal that really has none."], "caution": "Some of these results are doubtful; see the notes after them.", "values": {"refractive_index_at_long_wavelengths": 1.8, "electronic_permittivity": 3.24, "refractive_index_at_589_nm": 1.85, "refractive_index_at_589_nm_by_polarisation": {"along a": 1.83, "along b": 1.85, "along c": 1.86}, "birefringence_at_long_wavelengths": 0.021, "birefringence_at_589_nm": 0.026, "abbe_number": 18, "onset_of_direct_absorption_at_1_per_μm_eV": 3.22, "onset_above_band_gap_eV": 0.41, "onset_of_direct_absorption_at_10_per_μm_eV": 3.68, "direct_absorption_at_589_nm_per_μm": 0, "efficiency_of_an_ideal_solar_cell_0.5_μm_thick_by_direct_absorption_percent": 2.9}, "structure": {"cell": {"a": 9.404, "b": 6.969, "c": 13.546}, "sites": [["Li", "2a", 0, 0, 0], ["Li", "2b", 0.5, 0, 0], ["Eu", "4f", 0.2408, 0.5, 0], ["Eu", "4g", 0.25, 0.1684, 0.25], ["Eu", "4h", 0, 0.2774, 0.6907], ["Si", "4h", 0, 0.2931, 0.3885], ["O", "4h", 0, 0.078, 0.341], ["O", "4h", 0, 0.2765, 0.5084], ["O", "8i", 0.1391, 0.4128, 0.3504], ["Cl", "4h", 0, 0.2998, 0.1071], ["Cl", "8i", 0.1834, 0.1653, 0.8742]], "relaxed_in": "r²SCAN", "starting_structure": "a measured one from the Crystallography Open Database"}, "ground_state": {"method": "r²SCAN", "program": "dft", "energy_above_hull_meV_per_atom": 1, "magnetic_order": "ferromagnetic"}, "notes_on_the_results": {"notes": ["Every transition is moved up by 1.97 eV, which makes the least direct gap 2.81 eV, as in HSE06. That is also its band gap.", "The transition across r²SCAN's least direct gap, at Γ, is forbidden or nearly so: its Kane energy 2|p|²/m is under 0.01 eV. No transition at that point up to 3.0 eV higher has a mean Kane energy of 1 eV.", "Direct absorption that is under 1 per μm, but can still matter in a thick piece, begins at the least direct gap of 2.81 eV.", "Some polarisation reaches 1 per μm at 3.18 eV, and at 3.27 eV all of them do, a spread of 0.09 eV. By axis, it is first reached at 3.18 eV along a, 3.27 eV along b and 3.24 eV along c.", "Up to 10 eV, the mean ε₂, smoothed by 0.1 eV, has a peak of 1.4 at 4.4 eV.", "Sunlight (AM1.5G) offers 3.1 mA/cm² above the band gap of 2.81 eV, of which a film 500 nm thick on a mirror, with no reflection at its front, absorbs 1.3. With only the radiative loss of a perfect absorber with that gap, a film's efficiency would be 2.9%. That is as uncertain as the absorption near the edge.", "The shift exceeds the gap that it corrects, so the strength of the absorption near the edge is uncertain. Where that absorption is strong, the index is uncertain too, even at long wavelengths. In a magnet one shift for all transitions is crude, and those within an ion's own shell, which colour many such crystals, are missing. r²SCAN misplaces the f levels of Eu, so the transitions from or to them are unreliable."]}, "run_times": {"this_property": ["HSE06 single point with band energies (48 atoms, 12 k-points, bands at 6 k-points, spin-polarised): 2.0 min on 32 vCPUs (AMD EPYC).", "r²SCAN single point with independent-particle optics (48 atoms, 48 k-points, 24-point k-mesh for the optics, 565 bands, k·p interpolation between the k-points, spin-polarised): 4.6 min on 16 vCPUs (AMD EPYC).", "r²SCAN single point with independent-particle optics (48 atoms, 48 k-points, 1 k-point for the optics, 209 empty bands, spin-polarised): 4.0 min on 16 vCPUs (AMD EPYC).", "Together these used 3.4 vCPU-hours."]}}